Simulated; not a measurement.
{"formula": "CoAuSe2", "space_group": "R-3m", "property": "band gap", "method": {"name": "HSE06, without phonons or spin–orbit coupling, but for the values that name the coupling", "program": "dft", "known_error": "In our tests on eight compounds of Cr, Fe, Co or Ni without moments, HSE06's gap was always wider than the measured one, by 0.5 to 2.3 eV, about as much as it lay above plain r²SCAN's."}, "notes": ["If this gap lies between the filled and the empty d levels of Co, HSE06 may overstate it, since in pyrite it sets such levels over 1 eV farther apart than GW does (Zhang and Jiang, 2021, Front. Chem. 9, 747972).", "HSE06's band edges were sought on its k-mesh, at points where the ground state's bands lie at or near their edges, and where its own levels pointed to a narrower gap. So a place that symmetry doesn't fix is usually taken from those bands, and is only rough.", "The change that spin–orbit coupling makes to the gap is from HSE06 made self-consistent with it.", "Coordinates of k are in the reciprocal axes of the conventional cell."], "caution": "The crystal's structure or ground state is in some doubt; see the notes after the results.", "values": {"band_gap_eV": 0.57, "gap_type": "indirect", "valence_top_at": "zone-boundary point k = (0, 0, 1.5)", "conduction_bottom_at": "near k = (0, 0.34, 0.87)", "least_direct_gap_eV": 2.2, "least_direct_gap_at": "near k = (0, 0.25, 1.25)", "band_gap_with_spin_orbit_eV": 0.36, "least_direct_gap_with_spin_orbit_eV": 2.18}, "structure": {"cell": {"a": 3.539, "c": 21.808}, "sites": [["Co", "3a", 0, 0, 0], ["Au", "3b", 0, 0, 0.5], ["Se", "6c", 0, 0, 0.3885]], "relaxed_in": "r²SCAN", "starting_structure": "a calculated one, made by putting other elements into a structure from the Materials Project or the Crystallography Open Database and relaxing it with the learned potential PET-OMat"}, "ground_state": {"method": "r²SCAN", "program": "dft", "energy_above_hull_meV_per_atom": 0, "band_gap_eV": 0.0, "band_gap_with_spin_orbit_eV": 0.0, "magnetic_order": "none"}, "notes_on_the_results": {"notes": ["The structure was relaxed as a metal's, since r²SCAN leaves it no gap.", "The remaining notes are on the crystal's structure and ground state.", "The ground state's bands, in r²SCAN, touch or overlap only slightly, and that functional can close a real gap.", "Spin–orbit coupling takes the ground state's density of states at the Fermi level from 0.05 to 0.08 per eV per atom."]}, "run_times": {"this_property": ["HSE06 single point with band energies, 2 runs (4 atoms): 9 s (49 k-points, bands at 3 k-points) and 22 s (256 k-points, bands at 4 k-points) on 16 vCPUs.", "HSE06 single point (4 atoms, 256 k-points): 29 s on 16 vCPUs (AMD EPYC).", "HSE06+SOC single point with band energies (4 atoms, 49 k-points, bands at 3 k-points): 29 s on 16 vCPUs (AMD EPYC).", "Together these used 24 vCPU-minutes."]}}